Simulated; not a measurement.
{"material": "amorphous BaO on 4H-SiC", "family": "amorphous insulators on GaN and silicon carbide", "design": {"channel": "4H-SiC", "host": "Ba", "guest": null, "share": 0.5, "nitrogen": 0}, "what": "one periodic stack of partly crystallised BaO and 4H-SiC(0001), with two interfaces", "formula": "Ba41C120H24O53Si120", "method": "Quenched from the melt with the learned potential PET-MAD, and partly relaxed in r²SCAN with the channel's inner planes held. The barriers use this stack's line-up, HSE06 edges for the channel, and dielectric-dependent PBE0 edges for the vibrating glass. The channel is two mirrored halves, whose backs are capped with hydrogen and face each other across a gap.", "check_against_measurements": {"summary": "Barriers for holes were compared with 18 photoemission values from three groups, mostly of simple oxides on GaN. A change of insulator within one group's values was 0.63 eV off, against 1.03 eV for predicting no change, but among the metal oxides alone it was hardly better than predicting no change. Barriers for electrons failed the same check (1.6 eV off, no better than no change), and oxynitrides, the interface's own dipole and the other properties are unchecked.", "properties": {"barrier for holes": {"bar": "missed, with an error in a change of 0.63 eV, where 0.5 was allowed and predicting no change gives 1.03", "least_change_taken_as_resolved": "0.65 eV"}}, "failed": {"barrier for electrons": "an error in a change of 1.63 eV, against a bar of 0.50 and 1.60 for predicting no change"}}, "known_limit": "Against 12 measured cases on GaN and SiC, ten of this method's conduction edges were within about 0.8 eV, as often high as low. MgO's was about 3 eV too low, and that of an oxide of Al and Ti 1.5 eV too high. So a change in the barrier for electrons between insulators was no better than predicting none.", "caveats": ["By our own rule, a cell is partly crystallised if its cations' strongest Bragg peak is over half a perfect crystal's. Glassy ones have 0.15 to 0.4 of it, and some lie between.", "The hybrid's gaps of these glasses can miss those of real films by about 2 eV either way. Silica's is 9.9 eV against a measured 8.9 (Afanas'ev and Stesmans, 2000), and MgO's barriers on GaN are 2.3 eV for holes and 0.1 for electrons, against a measured 1.2 and 2.8 (Supardan and colleagues, 2019)."], "quench_ps": 13.8, "partly_crystallised": true, "strongest_bragg_peak_of_the_cations": 0.685, "barriers_ev": {"electrons": 0.168, "holes": 0.391}, "r2scan_gap_at_one_k_point_ev": 1.375, "largest_force_left_ev_angstrom": 0.028, "structure_from_learned_potential": {"lattice_angstrom": [[9.228, 5.328, 0.0], [-9.228, 5.328, 0.0], [0.0, 0.0, 53.728]], "sites_fractional": [["Si", 0.002, 0.4989, 0.5022], ["Si", 0.1662, 0.8329, 0.5111], ["Si", 0.9984, 0.9981, 0.5119], ["Si", 0.1646, 0.3303, 0.5112], ["Si", 0.332, 0.6614, 0.5123], ["Si", 0.3306, 0.1667, 0.5122], ["Si", 0.5065, 0.5053, 0.512], ["Si", 0.6671, 0.8393, 0.5134], ["Si", 0.4963, 0.0027, 0.5116], ["Si", 0.6638, 0.3302, 0.4994], ["Si", 0.8358, 0.6638, 0.5119], ["Si", 0.8303, 0.1792, 0.5111], ["C", 0.1684, 0.667, 0.4984], ["C", 0.3311, 0.0012, 0.499], ["C", 0.1655, 0.1653, 0.4991], ["C", 0.3348, 0.498, 0.4996], ["C", 0.497, 0.8331, 0.5002], ["C", 0.4988, 0.3348, 0.4986], ["C", 0.6713, 0.6714, 0.5], ["C", 0.8329, 0.0072, 0.5005], ["C", 0.6625, 0.1629, 0.4967], ["C", 0.8335, 0.4987, 0.4972], ["C", 0.9986, 0.8308, 0.4991], ["C", 0.001, 0.3328, 0.4973], ["Si", 0.1684, 0.6677, 0.4627], ["Si", 0.3321, 0.0001, 0.4639], ["Si", 0.1663, 0.1657, 0.4639], ["Si", 0.3344, 0.5002, 0.464], ["Si", 0.4994, 0.8327, 0.4644], ["Si", 0.4977, 0.3333, 0.4626], ["Si", 0.6677, 0.669, 0.4643], ["Si", 0.8331, 0.0009, 0.4645], ["Si", 0.6655, 0.1638, 0.4619], ["Si", 0.8338, 0.5013, 0.4614], ["Si", 0.9995, 0.8338, 0.4639], ["Si", 0.0007, 0.332, 0.4623], ["C", 0.1667, 0.5, 0.4516], ["C", 0.3333, 0.8333, 0.4516], ["C", 0.1667, 1.0, 0.4516], ["C", 0.3333, 0.3333, 0.4516], ["C", 0.5, 0.6667, 0.4516], ["C", 0.5, 0.1667, 0.4516], ["C", 0.6667, 0.5, 0.4516], ["C", 0.8333, 0.8333, 0.4516], ["C", 0.6667, 1.0, 0.4516], ["C", 0.8333, 0.3333, 0.4516], ["C", 0.0, 0.6667, 0.4516], ["C", 0.0, 0.1667, 0.4516], ["Si", 0.1667, 0.5, 0.4163], ["Si", 0.3333, 0.8333, 0.4163], ["Si", 0.1667, 1.0, 0.4163], ["Si", 0.3333, 0.3333, 0.4163], ["Si", 0.5, 0.6667, 0.4163], ["Si", 0.5, 0.1667, 0.4163], ["Si", 0.6667, 0.5, 0.4163], ["Si", 0.8333, 0.8333, 0.4163], ["Si", 0.6667, 1.0, 0.4163], ["Si", 0.8333, 0.3333, 0.4163], ["Si", 0.0, 0.6667, 0.4163], ["Si", 0.0, 0.1667, 0.4163], ["C", 0.1667, 0.6667, 0.4046], ["C", 0.3333, 0.0, 0.4046], ["C", 0.1667, 0.1667, 0.4046], ["C", 0.3333, 0.5, 0.4046], ["C", 0.5, 0.8333, 0.4046], ["C", 0.5, 0.3333, 0.4046], ["C", 0.6667, 0.6667, 0.4046], ["C", 0.8333, 0.0, 0.4046], ["C", 0.6667, 0.1667, 0.4046], ["C", 0.8333, 0.5, 0.4046], ["C", 0.0, 0.8333, 0.4046], ["C", 0.0, 0.3333, 0.4046], ["Si", 0.1667, 0.6667, 0.3695], ["Si", 0.3333, 0.0, 0.3695], ["Si", 0.1667, 0.1667, 0.3695], ["Si", 0.3333, 0.5, 0.3695], ["Si", 0.5, 0.8333, 0.3695], ["Si", 0.5, 0.3333, 0.3695], ["Si", 0.6667, 0.6667, 0.3695], ["Si", 0.8333, 0.0, 0.3695], ["Si", 0.6667, 0.1667, 0.3695], ["Si", 0.8333, 0.5, 0.3695], ["Si", 0.0, 0.8333, 0.3695], ["Si", 0.0, 0.3333, 0.3695], ["C", 1.0, 0.5, 0.3579], ["C", 0.1667, 0.8333, 0.3579], ["C", 0.0, 0.0, 0.3579], ["C", 0.1667, 0.3333, 0.3579], ["C", 0.3333, 0.6667, 0.3579], ["C", 0.3333, 0.1667, 0.3579], ["C", 0.5, 0.5, 0.3579], ["C", 0.6667, 0.8333, 0.3579], ["C", 0.5, 1.0, 0.3579], ["C", 0.6667, 0.3333, 0.3579], ["C", 0.8333, 0.6667, 0.3579], ["C", 0.8333, 0.1667, 0.3579], ["Si", 1.0, 0.5, 0.3226], ["Si", 0.1667, 0.8333, 0.3226], ["Si", 0.0, 0.0, 0.3226], ["Si", 0.1667, 0.3333, 0.3226], ["Si", 0.3333, 0.6667, 0.3226], ["Si", 0.3333, 0.1667, 0.3226], ["Si", 0.5, 0.5, 0.3226], ["Si", 0.6667, 0.8333, 0.3226], ["Si", 0.5, 1.0, 0.3226], ["Si", 0.6667, 0.3333, 0.3226], ["Si", 0.8333, 0.6667, 0.3226], ["Si", 0.8333, 0.1667, 0.3226], ["C", 0.1667, 0.6667, 0.3109], ["C", 0.3333, 0.0, 0.3109], ["C", 0.1667, 0.1667, 0.3109], ["C", 0.3333, 0.5, 0.3109], ["C", 0.5, 0.8333, 0.3109], ["C", 0.5, 0.3333, 0.3109], ["C", 0.6667, 0.6667, 0.3109], ["C", 0.8333, 0.0, 0.3109], ["C", 0.6667, 0.1667, 0.3109], ["C", 0.8333, 0.5, 0.3109], ["C", 0.0, 0.8333, 0.3109], ["C", 0.0, 0.3333, 0.3109], ["H", 0.1667, 0.6667, 0.2909], ["H", 0.3333, 0.0, 0.2909], ["H", 0.1667, 0.1667, 0.2909], ["H", 0.3333, 0.5, 0.2909], ["H", 0.5, 0.8333, 0.2909], ["H", 0.5, 0.3333, 0.2909], ["H", 0.6667, 0.6667, 0.2909], ["H", 0.8333, 0.0, 0.2909], ["H", 0.6667, 0.1667, 0.2909], ["H", 0.8333, 0.5, 0.2909], ["H", 0.0, 0.8333, 0.2909], ["H", 0.0, 0.3333, 0.2909], ["Si", 1.0, 0.5048, 0.9989], ["Si", 0.1673, 0.8371, 0.0109], ["Si", 0.0077, 0.0061, 0.9977], ["Si", 0.161, 0.3361, 0.9975], ["Si", 0.3361, 0.6672, 0.0077], ["Si", 0.3366, 0.1675, 0.9981], ["Si", 0.4992, 0.4982, 0.9985], ["Si", 0.668, 0.8301, 0.9991], ["Si", 0.4888, 0.9877, 0.9986], ["Si", 0.6666, 0.3345, 0.998], ["Si", 0.8351, 0.6682, 0.9986], ["Si", 0.8284, 0.1654, 0.9966], ["C", 0.1686, 0.6683, 0.0129], ["C", 0.3347, 0.0028, 0.0128], ["C", 0.1702, 0.1722, 0.0103], ["C", 0.331, 0.4978, 0.0114], ["C", 0.503, 0.8332, 0.0126], ["C", 0.5001, 0.3334, 0.011], ["C", 0.6668, 0.6646, 0.0111], ["C", 0.8358, 0.0009, 0.0099], ["C", 0.6598, 0.1608, 0.0096], ["C", 0.834, 0.5018, 0.0111], ["C", 0.9995, 0.8356, 0.012], ["C", 0.9955, 0.3342, 0.0102], ["Si", 0.1662, 0.6654, 0.0487], ["Si", 0.3354, 0.0029, 0.048], ["Si", 0.167, 0.1683, 0.0458], ["Si", 0.3332, 0.4984, 0.0473], ["Si", 0.5022, 0.8345, 0.0477], ["Si", 0.5004, 0.3338, 0.0461], ["Si", 0.6668, 0.6656, 0.0463], ["Si", 0.8344, 0.0011, 0.0457], ["Si", 0.6659, 0.1658, 0.0456], ["Si", 0.8322, 0.4992, 0.0462], ["Si", 0.9982, 0.8341, 0.0477], ["Si", 0.9978, 0.3321, 0.0458], ["C", 0.1667, 0.5, 0.0585], ["C", 0.3333, 0.8333, 0.0585], ["C", 0.1667, 1.0, 0.0585], ["C", 0.3333, 0.3333, 0.0585], ["C", 0.5, 0.6667, 0.0585], ["C", 0.5, 0.1667, 0.0585], ["C", 0.6667, 0.5, 0.0585], ["C", 0.8333, 0.8333, 0.0585], ["C", 0.6667, 1.0, 0.0585], ["C", 0.8333, 0.3333, 0.0585], ["C", 0.0, 0.6667, 0.0585], ["C", 0.0, 0.1667, 0.0585], ["Si", 0.1667, 0.5, 0.0937], ["Si", 0.3333, 0.8333, 0.0937], ["Si", 0.1667, 1.0, 0.0937], ["Si", 0.3333, 0.3333, 0.0937], ["Si", 0.5, 0.6667, 0.0937], ["Si", 0.5, 0.1667, 0.0937], ["Si", 0.6667, 0.5, 0.0937], ["Si", 0.8333, 0.8333, 0.0937], ["Si", 0.6667, 1.0, 0.0937], ["Si", 0.8333, 0.3333, 0.0937], ["Si", 0.0, 0.6667, 0.0937], ["Si", 0.0, 0.1667, 0.0937], ["C", 0.1667, 0.6667, 0.1055], ["C", 0.3333, 0.0, 0.1055], ["C", 0.1667, 0.1667, 0.1055], ["C", 0.3333, 0.5, 0.1055], ["C", 0.5, 0.8333, 0.1055], ["C", 0.5, 0.3333, 0.1055], ["C", 0.6667, 0.6667, 0.1055], ["C", 0.8333, 0.0, 0.1055], ["C", 0.6667, 0.1667, 0.1055], ["C", 0.8333, 0.5, 0.1055], ["C", 0.0, 0.8333, 0.1055], ["C", 0.0, 0.3333, 0.1055], ["Si", 0.1667, 0.6667, 0.1406], ["Si", 0.3333, 0.0, 0.1406], ["Si", 0.1667, 0.1667, 0.1406], ["Si", 0.3333, 0.5, 0.1406], ["Si", 0.5, 0.8333, 0.1406], ["Si", 0.5, 0.3333, 0.1406], ["Si", 0.6667, 0.6667, 0.1406], ["Si", 0.8333, 0.0, 0.1406], ["Si", 0.6667, 0.1667, 0.1406], ["Si", 0.8333, 0.5, 0.1406], ["Si", 0.0, 0.8333, 0.1406], ["Si", 0.0, 0.3333, 0.1406], ["C", 1.0, 0.5, 0.1522], ["C", 0.1667, 0.8333, 0.1522], ["C", 0.0, 0.0, 0.1522], ["C", 0.1667, 0.3333, 0.1522], ["C", 0.3333, 0.6667, 0.1522], ["C", 0.3333, 0.1667, 0.1522], ["C", 0.5, 0.5, 0.1522], ["C", 0.6667, 0.8333, 0.1522], ["C", 0.5, 1.0, 0.1522], ["C", 0.6667, 0.3333, 0.1522], ["C", 0.8333, 0.6667, 0.1522], ["C", 0.8333, 0.1667, 0.1522], ["Si", 1.0, 0.5, 0.1875], ["Si", 0.1667, 0.8333, 0.1875], ["Si", 0.0, 0.0, 0.1875], ["Si", 0.1667, 0.3333, 0.1875], ["Si", 0.3333, 0.6667, 0.1875], ["Si", 0.3333, 0.1667, 0.1875], ["Si", 0.5, 0.5, 0.1875], ["Si", 0.6667, 0.8333, 0.1875], ["Si", 0.5, 1.0, 0.1875], ["Si", 0.6667, 0.3333, 0.1875], ["Si", 0.8333, 0.6667, 0.1875], ["Si", 0.8333, 0.1667, 0.1875], ["C", 0.1667, 0.6667, 0.1992], ["C", 0.3333, 0.0, 0.1992], ["C", 0.1667, 0.1667, 0.1992], ["C", 0.3333, 0.5, 0.1992], ["C", 0.5, 0.8333, 0.1992], ["C", 0.5, 0.3333, 0.1992], ["C", 0.6667, 0.6667, 0.1992], ["C", 0.8333, 0.0, 0.1992], ["C", 0.6667, 0.1667, 0.1992], ["C", 0.8333, 0.5, 0.1992], ["C", 0.0, 0.8333, 0.1992], ["C", 0.0, 0.3333, 0.1992], ["H", 0.1667, 0.6667, 0.2191], ["H", 0.3333, 0.0, 0.2191], ["H", 0.1667, 0.1667, 0.2191], ["H", 0.3333, 0.5, 0.2191], ["H", 0.5, 0.8333, 0.2191], ["H", 0.5, 0.3333, 0.2191], ["H", 0.6667, 0.6667, 0.2191], ["H", 0.8333, 0.0, 0.2191], ["H", 0.6667, 0.1667, 0.2191], ["H", 0.8333, 0.5, 0.2191], ["H", 0.0, 0.8333, 0.2191], ["H", 0.0, 0.3333, 0.2191], ["Ba", 0.3402, 0.1948, 0.6863], ["O", 0.8319, 0.1332, 0.6534], ["O", 0.3705, 0.7763, 0.8436], ["Ba", 0.8258, 0.9683, 0.9387], ["Ba", 0.0151, 0.7958, 0.6343], ["O", 0.219, 0.5961, 0.7258], ["O", 0.9804, 0.7503, 0.718], ["Ba", 0.0641, 0.1719, 0.6353], ["O", 0.4408, 0.828, 0.663], ["Ba", 0.4773, 0.7855, 0.744], ["O", 0.187, 0.7568, 0.5971], ["Ba", 0.5525, 0.4421, 0.8022], ["O", 0.6728, 0.3438, 0.9682], ["O", 0.5927, 0.2781, 0.8346], ["Ba", 0.8094, 0.1066, 0.7658], ["O", 0.6376, 0.6343, 0.8417], ["Ba", 0.695, 0.4557, 0.8682], ["O", 0.1504, 0.6914, 0.918], ["O", 0.0768, 0.3728, 0.5985], ["Ba", 0.4487, 0.8449, 0.5731], ["O", 0.8239, 0.2324, 0.5391], ["Ba", 0.983, 0.4286, 0.9303], ["O", 0.0116, 0.5575, 0.6613], ["Ba", 0.4027, 0.0288, 0.8225], ["O", 0.9535, 0.5653, 0.8454], ["O", 0.1623, 0.3549, 0.9678], ["O", 0.3447, 0.1465, 0.9686], ["O", 0.5066, 0.6794, 0.6029], ["Ba", 0.8452, 0.35, 0.8174], ["O", 0.0265, 0.0026, 0.968], ["Ba", 0.2266, 0.6263, 0.8052], ["O", 0.7553, 0.683, 0.6546], ["Ba", 0.1377, 0.8236, 0.9537], ["Ba", 0.1561, 0.7603, 0.8697], ["Ba", 0.8248, 0.3493, 0.6333], ["O", 0.3433, 0.1836, 0.5421], ["Ba", 0.9491, 0.964, 0.7057], ["O", 0.5984, 0.882, 0.9145], ["O", 0.1392, 0.3229, 0.5407], ["O", 0.482, 0.493, 0.9687], ["O", 0.69, 0.437, 0.597], ["O", 0.4392, 0.9359, 0.9702], ["Ba", 0.318, 0.0175, 0.7593], ["O", 0.1496, 0.9494, 0.8387], ["O", 0.1203, 0.9992, 0.6646], ["O", 0.6178, 0.3159, 0.6657], ["O", 0.3135, 0.6438, 0.5423], ["Ba", 0.5432, 0.4621, 0.6347], ["O", 0.9547, 0.9466, 0.6019], ["Ba", 0.1785, 0.9802, 0.5728], ["O", 0.821, 0.1627, 0.9663], ["O", 0.3095, 0.2105, 0.7873], ["Ba", 0.7451, 0.719, 0.576], ["O", 0.1695, 0.8156, 0.5406], ["O", 0.4415, 0.6155, 0.7813], ["O", 0.6652, 0.8455, 0.5435], ["O", 0.5365, 0.9795, 0.7802], ["O", 0.8578, 0.6922, 0.9691], ["Ba", 0.5083, 0.7009, 0.8774], ["O", 0.5216, 0.4991, 0.5417], ["Ba", 0.2416, 0.372, 0.758], ["Ba", 0.2157, 0.7903, 0.693], ["Ba", 0.292, 0.2906, 0.9387], ["Ba", 0.9302, 0.1369, 0.5701], ["Ba", 0.6654, 0.8536, 0.6418], ["O", 0.7414, 0.3661, 0.9118], ["Ba", 0.6248, 0.3217, 0.5567], ["Ba", 0.6187, 0.0681, 0.6884], ["Ba", 0.9357, 0.7543, 0.8131], ["Ba", 0.5921, 0.1332, 0.9375], ["O", 0.8034, 0.5004, 0.788], ["O", 0.6491, 0.8189, 0.9694], ["O", 0.1582, 0.2216, 0.7164], ["Ba", 0.1367, 0.4094, 0.6911], ["O", 0.8682, 0.9729, 0.7989], ["O", 0.0336, 0.5519, 0.9702], ["O", 0.8415, 0.624, 0.5408], ["O", 0.9992, 0.988, 0.5418], ["Ba", 0.1066, 0.1445, 0.8181], ["Ba", 0.8004, 0.5529, 0.688], ["Ba", 0.3281, 0.4471, 0.5734], ["O", 0.7283, 0.98, 0.7239], ["O", 0.4497, 0.5133, 0.9119], ["Ba", 0.2611, 0.6185, 0.6318], ["O", 0.2887, 0.3966, 0.6548], ["Ba", 0.6058, 0.8143, 0.813], ["O", 0.3935, 0.0247, 0.7139], ["O", 0.5107, 0.0342, 0.5409], ["Ba", 0.4151, 0.6927, 0.9426], ["Ba", 0.6808, 0.5333, 0.9371], ["Ba", 0.9931, 0.5956, 0.7524], ["O", 0.1532, 0.7823, 0.7824], ["O", 0.0486, 0.3492, 0.7874], ["Ba", 0.0477, 0.5651, 0.566]]}, "structure_after_r2scan": {"lattice_angstrom": [[9.228, 5.328, 0.0], [-9.228, 5.328, 0.0], [0.0, 0.0, 53.728]], "sites_fractional": [["Si", 0.0013, 0.4975, 0.5018], ["Si", 0.1659, 0.8314, 0.5109], ["Si", 0.9996, 0.9972, 0.512], ["Si", 0.1646, 0.33, 0.5112], ["Si", 0.3331, 0.6604, 0.5122], ["Si", 0.331, 0.1665, 0.5121], ["Si", 0.5074, 0.504, 0.5117], ["Si", 0.668, 0.838, 0.5131], ["Si", 0.4958, 0.001, 0.5117], ["Si", 0.6635, 0.3289, 0.5006], ["Si", 0.8364, 0.6625, 0.5116], ["Si", 0.8309, 0.1771, 0.511], ["C", 0.1683, 0.6654, 0.4983], ["C", 0.331, 0.0001, 0.499], ["C", 0.1655, 0.1649, 0.4992], ["C", 0.3353, 0.4971, 0.4995], ["C", 0.4978, 0.8324, 0.5002], ["C", 0.4987, 0.3337, 0.4982], ["C", 0.6717, 0.6706, 0.4998], ["C", 0.8339, 0.0058, 0.5004], ["C", 0.6626, 0.1622, 0.497], ["C", 0.8329, 0.4973, 0.4968], ["C", 0.999, 0.8302, 0.499], ["C", 0.0009, 0.332, 0.4972], ["Si", 0.1683, 0.6672, 0.4627], ["Si", 0.332, 0.9999, 0.464], ["Si", 0.1665, 0.1657, 0.4641], ["Si", 0.3346, 0.4999, 0.4642], ["Si", 0.4995, 0.8325, 0.4645], ["Si", 0.4978, 0.3328, 0.4627], ["Si", 0.6679, 0.669, 0.4643], ["Si", 0.8334, 0.0009, 0.4646], ["Si", 0.6652, 0.1637, 0.4622], ["Si", 0.8334, 0.5008, 0.4613], ["Si", 0.9995, 0.8338, 0.464], ["Si", 0.0008, 0.332, 0.4623], ["C", 0.1667, 0.5, 0.4516], ["C", 0.3333, 0.8333, 0.4516], ["C", 0.1667, 1.0, 0.4516], ["C", 0.3333, 0.3333, 0.4516], ["C", 0.5, 0.6667, 0.4516], ["C", 0.5, 0.1667, 0.4516], ["C", 0.6667, 0.5, 0.4516], ["C", 0.8333, 0.8333, 0.4516], ["C", 0.6667, 1.0, 0.4516], ["C", 0.8333, 0.3333, 0.4516], ["C", 0.0, 0.6667, 0.4516], ["C", 0.0, 0.1667, 0.4516], ["Si", 0.1667, 0.5, 0.4163], ["Si", 0.3333, 0.8333, 0.4163], ["Si", 0.1667, 1.0, 0.4163], ["Si", 0.3333, 0.3333, 0.4163], ["Si", 0.5, 0.6667, 0.4163], ["Si", 0.5, 0.1667, 0.4163], ["Si", 0.6667, 0.5, 0.4163], ["Si", 0.8333, 0.8333, 0.4163], ["Si", 0.6667, 1.0, 0.4163], ["Si", 0.8333, 0.3333, 0.4163], ["Si", 0.0, 0.6667, 0.4163], ["Si", 0.0, 0.1667, 0.4163], ["C", 0.1667, 0.6667, 0.4046], ["C", 0.3333, 0.0, 0.4046], ["C", 0.1667, 0.1667, 0.4046], ["C", 0.3333, 0.5, 0.4046], ["C", 0.5, 0.8333, 0.4046], ["C", 0.5, 0.3333, 0.4046], ["C", 0.6667, 0.6667, 0.4046], ["C", 0.8333, 0.0, 0.4046], ["C", 0.6667, 0.1667, 0.4046], ["C", 0.8333, 0.5, 0.4046], ["C", 0.0, 0.8333, 0.4046], ["C", 0.0, 0.3333, 0.4046], ["Si", 0.1667, 0.6667, 0.3695], ["Si", 0.3333, 0.0, 0.3695], ["Si", 0.1667, 0.1667, 0.3695], ["Si", 0.3333, 0.5, 0.3695], ["Si", 0.5, 0.8333, 0.3695], ["Si", 0.5, 0.3333, 0.3695], ["Si", 0.6667, 0.6667, 0.3695], ["Si", 0.8333, 0.0, 0.3695], ["Si", 0.6667, 0.1667, 0.3695], ["Si", 0.8333, 0.5, 0.3695], ["Si", 0.0, 0.8333, 0.3695], ["Si", 0.0, 0.3333, 0.3695], ["C", 1.0, 0.5, 0.3579], ["C", 0.1667, 0.8333, 0.3579], ["C", 0.0, 0.0, 0.3579], ["C", 0.1667, 0.3333, 0.3579], ["C", 0.3333, 0.6667, 0.3579], ["C", 0.3333, 0.1667, 0.3579], ["C", 0.5, 0.5, 0.3579], ["C", 0.6667, 0.8333, 0.3579], ["C", 0.5, 1.0, 0.3579], ["C", 0.6667, 0.3333, 0.3579], ["C", 0.8333, 0.6667, 0.3579], ["C", 0.8333, 0.1667, 0.3579], ["Si", 1.0, 0.5, 0.3226], ["Si", 0.1667, 0.8333, 0.3226], ["Si", 0.0, 0.0, 0.3226], ["Si", 0.1667, 0.3333, 0.3226], ["Si", 0.3333, 0.6667, 0.3226], ["Si", 0.3333, 0.1667, 0.3226], ["Si", 0.5, 0.5, 0.3226], ["Si", 0.6667, 0.8333, 0.3226], ["Si", 0.5, 1.0, 0.3226], ["Si", 0.6667, 0.3333, 0.3226], ["Si", 0.8333, 0.6667, 0.3226], ["Si", 0.8333, 0.1667, 0.3226], ["C", 0.1667, 0.6667, 0.3109], ["C", 0.3333, 0.0, 0.3109], ["C", 0.1667, 0.1667, 0.3109], ["C", 0.3333, 0.5, 0.3109], ["C", 0.5, 0.8333, 0.3109], ["C", 0.5, 0.3333, 0.3109], ["C", 0.6667, 0.6667, 0.3109], ["C", 0.8333, 0.0, 0.3109], ["C", 0.6667, 0.1667, 0.3109], ["C", 0.8333, 0.5, 0.3109], ["C", 0.0, 0.8333, 0.3109], ["C", 0.0, 0.3333, 0.3109], ["H", 0.1667, 0.6667, 0.2909], ["H", 0.3333, 0.0, 0.2909], ["H", 0.1667, 0.1667, 0.2909], ["H", 0.3333, 0.5, 0.2909], ["H", 0.5, 0.8333, 0.2909], ["H", 0.5, 0.3333, 0.2909], ["H", 0.6667, 0.6667, 0.2909], ["H", 0.8333, 0.0, 0.2909], ["H", 0.6667, 0.1667, 0.2909], ["H", 0.8333, 0.5, 0.2909], ["H", 0.0, 0.8333, 0.2909], ["H", 0.0, 0.3333, 0.2909], ["Si", 0.0001, 0.5044, 0.9992], ["Si", 0.1674, 0.8369, 0.0099], ["Si", 0.0073, 0.0052, 0.9981], ["Si", 0.1612, 0.3354, 0.9977], ["Si", 0.336, 0.6674, 0.0077], ["Si", 0.3358, 0.1676, 0.9983], ["Si", 0.4996, 0.4986, 0.9986], ["Si", 0.6685, 0.8303, 0.999], ["Si", 0.4895, 0.9888, 0.9986], ["Si", 0.666, 0.3339, 0.998], ["Si", 0.835, 0.6677, 0.9987], ["Si", 0.8292, 0.1658, 0.9968], ["C", 0.1683, 0.6682, 0.0133], ["C", 0.3344, 0.0025, 0.0127], ["C", 0.1698, 0.1718, 0.0105], ["C", 0.3312, 0.4982, 0.0114], ["C", 0.5032, 0.8332, 0.0124], ["C", 0.5001, 0.3334, 0.0111], ["C", 0.667, 0.6649, 0.0111], ["C", 0.8357, 0.001, 0.01], ["C", 0.6606, 0.1614, 0.0097], ["C", 0.8336, 0.5009, 0.0111], ["C", 0.9995, 0.8349, 0.0122], ["C", 0.996, 0.3341, 0.0103], ["Si", 0.1661, 0.6655, 0.0488], ["Si", 0.335, 0.0026, 0.0478], ["Si", 0.1669, 0.1683, 0.0458], ["Si", 0.3332, 0.4986, 0.0472], ["Si", 0.5021, 0.8342, 0.0476], ["Si", 0.5003, 0.3337, 0.046], ["Si", 0.6669, 0.6654, 0.0461], ["Si", 0.8344, 0.001, 0.0456], ["Si", 0.6657, 0.1657, 0.0455], ["Si", 0.832, 0.4988, 0.0461], ["Si", 0.9984, 0.8339, 0.0476], ["Si", 0.9976, 0.3319, 0.0458], ["C", 0.1667, 0.5, 0.0585], ["C", 0.3333, 0.8333, 0.0585], ["C", 0.1667, 1.0, 0.0585], ["C", 0.3333, 0.3333, 0.0585], ["C", 0.5, 0.6667, 0.0585], ["C", 0.5, 0.1667, 0.0585], ["C", 0.6667, 0.5, 0.0585], ["C", 0.8333, 0.8333, 0.0585], ["C", 0.6667, 1.0, 0.0585], ["C", 0.8333, 0.3333, 0.0585], ["C", 0.0, 0.6667, 0.0585], ["C", 0.0, 0.1667, 0.0585], ["Si", 0.1667, 0.5, 0.0937], ["Si", 0.3333, 0.8333, 0.0937], ["Si", 0.1667, 1.0, 0.0937], ["Si", 0.3333, 0.3333, 0.0937], ["Si", 0.5, 0.6667, 0.0937], ["Si", 0.5, 0.1667, 0.0937], ["Si", 0.6667, 0.5, 0.0937], ["Si", 0.8333, 0.8333, 0.0937], ["Si", 0.6667, 1.0, 0.0937], ["Si", 0.8333, 0.3333, 0.0937], ["Si", 0.0, 0.6667, 0.0937], ["Si", 0.0, 0.1667, 0.0937], ["C", 0.1667, 0.6667, 0.1055], ["C", 0.3333, 0.0, 0.1055], ["C", 0.1667, 0.1667, 0.1055], ["C", 0.3333, 0.5, 0.1055], ["C", 0.5, 0.8333, 0.1055], ["C", 0.5, 0.3333, 0.1055], ["C", 0.6667, 0.6667, 0.1055], ["C", 0.8333, 0.0, 0.1055], ["C", 0.6667, 0.1667, 0.1055], ["C", 0.8333, 0.5, 0.1055], ["C", 0.0, 0.8333, 0.1055], ["C", 0.0, 0.3333, 0.1055], ["Si", 0.1667, 0.6667, 0.1406], ["Si", 0.3333, 0.0, 0.1406], ["Si", 0.1667, 0.1667, 0.1406], ["Si", 0.3333, 0.5, 0.1406], ["Si", 0.5, 0.8333, 0.1406], ["Si", 0.5, 0.3333, 0.1406], ["Si", 0.6667, 0.6667, 0.1406], ["Si", 0.8333, 0.0, 0.1406], ["Si", 0.6667, 0.1667, 0.1406], ["Si", 0.8333, 0.5, 0.1406], ["Si", 0.0, 0.8333, 0.1406], ["Si", 0.0, 0.3333, 0.1406], ["C", 1.0, 0.5, 0.1522], ["C", 0.1667, 0.8333, 0.1522], ["C", 0.0, 0.0, 0.1522], ["C", 0.1667, 0.3333, 0.1522], ["C", 0.3333, 0.6667, 0.1522], ["C", 0.3333, 0.1667, 0.1522], ["C", 0.5, 0.5, 0.1522], ["C", 0.6667, 0.8333, 0.1522], ["C", 0.5, 1.0, 0.1522], ["C", 0.6667, 0.3333, 0.1522], ["C", 0.8333, 0.6667, 0.1522], ["C", 0.8333, 0.1667, 0.1522], ["Si", 1.0, 0.5, 0.1875], ["Si", 0.1667, 0.8333, 0.1875], ["Si", 0.0, 0.0, 0.1875], ["Si", 0.1667, 0.3333, 0.1875], ["Si", 0.3333, 0.6667, 0.1875], ["Si", 0.3333, 0.1667, 0.1875], ["Si", 0.5, 0.5, 0.1875], ["Si", 0.6667, 0.8333, 0.1875], ["Si", 0.5, 1.0, 0.1875], ["Si", 0.6667, 0.3333, 0.1875], ["Si", 0.8333, 0.6667, 0.1875], ["Si", 0.8333, 0.1667, 0.1875], ["C", 0.1667, 0.6667, 0.1992], ["C", 0.3333, 0.0, 0.1992], ["C", 0.1667, 0.1667, 0.1992], ["C", 0.3333, 0.5, 0.1992], ["C", 0.5, 0.8333, 0.1992], ["C", 0.5, 0.3333, 0.1992], ["C", 0.6667, 0.6667, 0.1992], ["C", 0.8333, 0.0, 0.1992], ["C", 0.6667, 0.1667, 0.1992], ["C", 0.8333, 0.5, 0.1992], ["C", 0.0, 0.8333, 0.1992], ["C", 0.0, 0.3333, 0.1992], ["H", 0.1667, 0.6667, 0.2191], ["H", 0.3333, 0.0, 0.2191], ["H", 0.1667, 0.1667, 0.2191], ["H", 0.3333, 0.5, 0.2191], ["H", 0.5, 0.8333, 0.2191], ["H", 0.5, 0.3333, 0.2191], ["H", 0.6667, 0.6667, 0.2191], ["H", 0.8333, 0.0, 0.2191], ["H", 0.6667, 0.1667, 0.2191], ["H", 0.8333, 0.5, 0.2191], ["H", 0.0, 0.8333, 0.2191], ["H", 0.0, 0.3333, 0.2191], ["Ba", 0.355, 0.1803, 0.6868], ["O", 0.8357, 0.1073, 0.6508], ["O", 0.4043, 0.7811, 0.8443], ["Ba", 0.8329, 0.9738, 0.9394], ["Ba", 0.0266, 0.7774, 0.6338], ["O", 0.2435, 0.5842, 0.7263], ["O", 0.9955, 0.7307, 0.7165], ["Ba", 0.0754, 0.1531, 0.6351], ["O", 0.4529, 0.8112, 0.6623], ["Ba", 0.5004, 0.786, 0.7444], ["O", 0.1934, 0.742, 0.5963], ["Ba", 0.5812, 0.45, 0.8027], ["O", 0.6708, 0.3418, 0.9682], ["O", 0.6222, 0.2844, 0.8346], ["Ba", 0.849, 0.1016, 0.7642], ["O", 0.6766, 0.6437, 0.8423], ["Ba", 0.7395, 0.4661, 0.8673], ["O", 0.1566, 0.6959, 0.9184], ["O", 0.0816, 0.358, 0.5991], ["Ba", 0.4565, 0.8392, 0.573], ["O", 0.8264, 0.2278, 0.5393], ["Ba", 0.9918, 0.427, 0.9316], ["O", 0.0283, 0.5419, 0.6606], ["Ba", 0.4291, 0.0316, 0.8237], ["O", 0.9912, 0.5604, 0.8433], ["O", 0.1619, 0.3526, 0.9679], ["O", 0.3425, 0.1471, 0.9687], ["O", 0.5128, 0.6652, 0.6013], ["Ba", 0.8636, 0.3418, 0.8144], ["O", 0.0272, 0.001, 0.9685], ["Ba", 0.25, 0.619, 0.8071], ["O", 0.7666, 0.6574, 0.6526], ["Ba", 0.1402, 0.8263, 0.9537], ["Ba", 0.1838, 0.7574, 0.87], ["Ba", 0.8378, 0.3305, 0.6321], ["O", 0.3446, 0.185, 0.542], ["Ba", 0.9687, 0.9486, 0.7056], ["O", 0.6061, 0.8944, 0.9147], ["O", 0.1378, 0.3245, 0.5407], ["O", 0.4829, 0.4941, 0.9689], ["O", 0.6834, 0.3889, 0.5977], ["O", 0.4415, 0.9381, 0.9701], ["Ba", 0.369, 0.0286, 0.7604], ["O", 0.1784, 0.951, 0.8406], ["O", 0.1361, 0.9825, 0.6646], ["O", 0.6287, 0.296, 0.6656], ["O", 0.3163, 0.6422, 0.5422], ["Ba", 0.5512, 0.436, 0.6345], ["O", 0.9651, 0.9334, 0.6013], ["Ba", 0.1852, 0.9745, 0.5726], ["O", 0.8234, 0.1649, 0.9665], ["O", 0.3443, 0.2149, 0.7879], ["Ba", 0.7498, 0.7179, 0.5743], ["O", 0.168, 0.8105, 0.5404], ["O", 0.4683, 0.6187, 0.7823], ["O", 0.6685, 0.8448, 0.5432], ["O", 0.5869, 0.9953, 0.7807], ["O", 0.8586, 0.6918, 0.9692], ["Ba", 0.5407, 0.7099, 0.8772], ["O", 0.5266, 0.4993, 0.5414], ["Ba", 0.2722, 0.3746, 0.7575], ["Ba", 0.2349, 0.7783, 0.6923], ["Ba", 0.2979, 0.2962, 0.9389], ["Ba", 0.9303, 0.1304, 0.5704], ["Ba", 0.673, 0.8304, 0.6406], ["O", 0.7548, 0.3701, 0.9124], ["Ba", 0.6304, 0.3139, 0.5562], ["Ba", 0.6349, 0.0529, 0.6869], ["Ba", 0.9699, 0.7579, 0.8126], ["Ba", 0.5954, 0.132, 0.9369], ["O", 0.8328, 0.5051, 0.7871], ["O", 0.6518, 0.8213, 0.9693], ["O", 0.1744, 0.2113, 0.7169], ["Ba", 0.1557, 0.3995, 0.6913], ["O", 0.9031, 0.9695, 0.7983], ["O", 0.0375, 0.5543, 0.9706], ["O", 0.8439, 0.6198, 0.5403], ["O", 0.0013, 0.9858, 0.5419], ["Ba", 0.1367, 0.1507, 0.8171], ["Ba", 0.8163, 0.5335, 0.6871], ["Ba", 0.3317, 0.4314, 0.5727], ["O", 0.7478, 0.9656, 0.7231], ["O", 0.456, 0.5235, 0.9124], ["Ba", 0.2692, 0.5993, 0.6313], ["O", 0.2999, 0.3768, 0.6549], ["Ba", 0.6392, 0.8237, 0.8127], ["O", 0.4131, 0.0096, 0.7144], ["O", 0.5087, 0.0297, 0.5411], ["Ba", 0.4204, 0.6993, 0.9421], ["Ba", 0.6838, 0.5318, 0.9374], ["Ba", 0.0294, 0.6025, 0.7523], ["O", 0.1979, 0.7896, 0.7827], ["O", 0.0812, 0.3397, 0.7887], ["Ba", 0.0573, 0.5568, 0.5646]]}, "definitions": "The barrier for holes is the channel's valence edge less the insulator's, and that for electrons is the insulator's conduction edge less the channel's. By our own rule, the glass's valence edge passes over one filled level for every 20 anions, which in oxides usually puts it 0.2 to 0.7 eV under the highest, and with nitrogen can put it further. Its conduction edge passes over up to as many empty levels that are spread over fewer than ten atoms.", "run_times": ["r²SCAN and HSE06 on the channel's crystal (8 atoms): 8 s on 16 vCPUs (Intel Xeon).", "melt, quench and vibrations of the glass with PET-MAD, 6 runs (88 atoms): 935 to 1,506 s each on 4 vCPUs (AMD EPYC).", "r²SCAN relaxation of the glass in the DFT code, 6 runs (88 atoms): 201 to 2,735 s each on 16 vCPUs (AMD EPYC, Intel Xeon).", "levels of the glass in the DFT code, once with HSE06 and twice with dielectric-dependent PBE0, 6 runs (88 atoms): 299 to 526 s each on 16 vCPUs (AMD EPYC, Intel Xeon).", "melt and quench of the insulator on the channel with PET-MAD, 10 runs (262 atoms): 591 to 2,908 s each on 16 vCPUs (AMD EPYC, Intel Xeon).", "r²SCAN relaxation of the stack in the DFT code, 10 runs (358 atoms): 234 to 407 s each on 16 vCPUs (AMD EPYC, Intel Xeon)."]}